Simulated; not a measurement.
{"material": "amorphous Al₅₉Ba₁₉Sr₁₅Ca₇ oxynitride with 29% N", "family": "silicate glasses and oxynitrides", "design": {"base": "Al", "second": "Ba", "second_percent": 19, "third": "Sr", "third_percent": 15, "fourth": "Ca", "fourth_percent": 7, "nitrogen": 29}, "nominal_atomic_percent": {"Al": 27.69, "Ba": 8.92, "Ca": 3.28, "N": 15.39, "O": 37.68, "Sr": 7.04}, "method": "One cell of this glass, which learned potentials quenched from the melt and DFT then relaxed. One cell's values scatter about the glass's. Springs kept the hot anions from pairing. So fast a quench leaves more disorder than a real glass has, and the composition may really crystallise or unmix. VASP then calculated the cells in r²SCAN+rVV10 at one k-point, without spin. A cell counts as relaxed if no force is over 0.15 eV/Å. A learned potential proposes how the ions follow a strain or a field, and directions in which it slides are pinned. That can leave one cell's modulus a fifth too high. The moduli are Voigt's averages, an upper bound. Neighbours are counted within 1.32 times the cation's usual distance to its three nearest anions, and their means are over the cations. The mean bond length averages each kind of bond's median. The formation energy is from the elements' crystals and molecules, whose runs had their own cutoff and k-meshes, with no correction. The electrons' responses are plain r²SCAN's. The spectrum is of independent electrons on a finer mesh, with the empty bands raised by HSE06's shift. Tauc's line is fitted where α is 30,000 to 200,000 per cm, and no gap is given where it ends well below the cells' lowest transitions. The index is at 633 nm, from ε∞ in a finite field, with that spectrum's dispersion.", "check_against_measurements": {"summary": "Against measurements on dense films and bulk glasses of oxides and oxynitrides, this method's mean error, and its root-mean-square error in a change, were: density 1% low and 5% (45 cases); Young's modulus 18% low and 21% (29 cases); index 1% high and 3% (34 cases); dielectric constant κ 3% low and 37% (76 cases); Tauc gap 13% low and 23% (31 cases, and 1 with no value). Over amorphous materials of all sorts, they were 1% high and 2% for 50 bond lengths, and 1% high and 13% for 53 coordination numbers. No formation energy or thermal conductivity was compared.", "properties": {"density": {"bar": "met", "least_change_taken_as_resolved": "12%"}, "Young's modulus": {"bar": "missed, with an error in a change of 21% (23% among films), against a bar of 11% and 64% for predicting no change", "least_change_taken_as_resolved": "26%"}, "refractive index": {"bar": "missed, with an error in a change of 4.1% among films, against a bar of 3.5% and 19% for predicting no change", "least_change_taken_as_resolved": "7%"}, "dielectric constant κ": {"bar": "missed, with an error in a change of 37% (45% among films), against a bar of 15% and 90% for predicting no change", "least_change_taken_as_resolved": "45%"}, "Tauc gap": {"bar": "missed, with an error in a change of 23%, against a bar of 9% and 39% for predicting no change", "least_change_taken_as_resolved": "26%"}, "mean bond length": {"bar": "missed, with an error in a change of 2.7% among films, against a bar of 2% and 22% for predicting no change", "least_change_taken_as_resolved": "4%"}, "mean coordination number": {"bar": "missed, with an error in a change of 13% (15% among films), against a bar of 10% and 69% for predicting no change", "least_change_taken_as_resolved": "17%"}}}, "atoms_in_the_cell": {"Al": 27, "Ba": 9, "Ca": 3, "N": 15, "O": 37, "Sr": 7}, "density_g_per_cm3": 4.037, "youngs_modulus_gpa": 107.119, "mean_coordination": 4.891, "mean_bond_length_angstrom": 2.229, "formation_energy_ev_per_atom": -2.601, "static_dielectric_constant": 10.962, "refractive_index": 1.888, "tauc_gap_ev": 3.817, "bulk_modulus_gpa": 84.067, "shear_modulus_gpa": 41.595, "electronic_dielectric_constant": 3.438, "hse06_gap_between_levels_at_gamma_ev": 3.026, "failures": [], "structure_from_the_learned_potential": {"cubic_cell_side_angstrom": 11.317, "positions_angstrom": {"Al": [[9.905, 0.243, 11.164], [8.718, 9.101, 9.608], [1.834, 2.461, 7.265], [8.911, 5.709, 5.594], [5.492, 2.799, 3.31], [1.369, 8.015, 5.219], [5.879, 3.544, 11.261], [7.709, 9.855, 1.352], [5.588, 7.658, 1.26], [3.988, 8.708, 6.7], [0.607, 2.025, 9.921], [4.787, 3.599, 8.302], [2.775, 3.71, 1.907], [6.562, 3.69, 5.503], [11.153, 2.247, 1.566], [10.799, 8.084, 6.967], [9.537, 6.913, 8.794], [2.67, 1.534, 3.719], [3.469, 3.564, 5.456], [8.539, 7.171, 2.43], [5.483, 0.982, 1.528], [3.824, 2.112, 10.285], [1.75, 10.859, 5.82], [7.284, 0.392, 4.089], [7.913, 6.32, 0.066], [8.093, 1.755, 1.569], [3.738, 5.42, 10.735]], "Ba": [[8.863, 3.389, 9.519], [10.281, 2.188, 4.649], [10.864, 9.975, 3.24], [5.239, 0.815, 6.638], [1.361, 9.959, 9.169], [9.969, 11.206, 7.303], [5.075, 6.427, 4.278], [7.806, 8.873, 5.516], [2.574, 6.105, 7.908]], "Ca": [[0.203, 5.274, 11.313], [11.196, 4.783, 7.206], [7.96, 4.482, 2.369]], "N": [[9.267, 6.943, 6.92], [1.478, 2.418, 2.525], [6.407, 2.661, 1.519], [6.659, 2.01, 4.715], [3.927, 3.706, 0.259], [0.435, 9.47, 5.999], [4.263, 1.191, 2.815], [10.377, 8.654, 8.727], [5.707, 2.574, 9.588], [7.207, 0.156, 2.107], [9.508, 2.641, 2.325], [6.982, 6.65, 1.657], [4.99, 3.93, 6.484], [8.081, 7.355, 9.861], [1.837, 3.989, 6.16]], "O": [[3.218, 1.807, 5.401], [2.302, 9.461, 0.102], [4.434, 8.089, 2.504], [3.417, 10.325, 6.213], [3.078, 7.772, 5.497], [9.467, 6.226, 1.156], [7.672, 4.717, 6.402], [10.164, 4.554, 5.242], [3.313, 2.548, 8.406], [0.974, 7.746, 3.548], [2.165, 1.365, 10.366], [11.251, 2.994, 11.235], [1.8, 5.166, 1.815], [1.189, 0.805, 6.907], [6.329, 4.368, 3.864], [0.631, 6.839, 6.348], [8.538, 6.537, 4.071], [6.255, 9.219, 0.583], [8.585, 1.421, 11.181], [7.282, 4.677, 10.994], [0.454, 2.894, 8.406], [4.613, 5.167, 9.158], [7.864, 10.259, 8.56], [4.624, 0.607, 11.286], [3.768, 3.799, 3.593], [10.802, 0.612, 9.708], [5.589, 8.014, 6.494], [8.653, 8.909, 2.495], [6.177, 10.538, 4.806], [8.904, 11.264, 4.774], [2.112, 5.974, 10.402], [3.449, 8.515, 8.332], [10.344, 5.443, 9.293], [4.519, 6.908, 0.052], [11.033, 0.43, 1.172], [8.882, 10.067, 11.196], [1.84, 11.237, 4.054]], "Sr": [[4.373, 9.177, 10.383], [6.756, 0.333, 10.124], [2.301, 0.237, 1.11], [2.315, 7.483, 1.427], [4.174, 10.065, 3.768], [0.828, 5.204, 4.016], [6.489, 6.37, 8.027]]}}, "structure_relaxed_by_dft": {"cubic_cell_side_angstrom": 11.292, "positions_angstrom": {"Al": [[9.885, 0.249, 11.134], [8.707, 9.082, 9.601], [1.817, 2.472, 7.24], [8.875, 5.656, 5.613], [5.475, 2.792, 3.311], [1.357, 8.019, 5.197], [5.874, 3.537, 11.237], [7.7, 9.834, 1.364], [5.586, 7.637, 1.258], [3.994, 8.683, 6.666], [0.615, 2.016, 9.885], [4.763, 3.602, 8.282], [2.767, 3.714, 1.901], [6.53, 3.68, 5.517], [11.145, 2.253, 1.549], [10.761, 8.063, 6.948], [9.51, 6.896, 8.788], [2.677, 1.532, 3.702], [3.44, 3.565, 5.432], [8.526, 7.134, 2.432], [5.494, 0.975, 1.538], [3.819, 2.105, 10.256], [1.735, 10.846, 5.8], [7.287, 0.407, 4.093], [7.899, 6.283, 0.069], [8.096, 1.768, 1.571], [3.719, 5.403, 10.716]], "Ba": [[8.842, 3.346, 9.427], [10.456, 2.14, 4.628], [10.819, 9.977, 3.217], [5.207, 0.81, 6.634], [1.359, 9.957, 9.119], [9.91, 11.207, 7.28], [5.034, 6.401, 4.247], [7.808, 8.831, 5.464], [2.579, 6.099, 7.867]], "Ca": [[0.186, 5.266, 11.282], [11.161, 4.787, 7.196], [7.973, 4.461, 2.425]], "N": [[9.252, 6.909, 6.911], [1.485, 2.415, 2.517], [6.405, 2.666, 1.532], [6.618, 2.001, 4.737], [3.916, 3.689, 0.261], [0.425, 9.46, 5.987], [4.27, 1.176, 2.824], [10.347, 8.642, 8.698], [5.674, 2.559, 9.56], [7.214, 0.168, 2.115], [9.517, 2.641, 2.335], [6.964, 6.602, 1.665], [4.948, 3.947, 6.469], [8.058, 7.347, 9.856], [1.8, 3.99, 6.117]], "O": [[3.2, 1.809, 5.386], [2.266, 9.443, 0.078], [4.424, 8.094, 2.489], [3.394, 10.296, 6.196], [3.061, 7.749, 5.477], [9.458, 6.196, 1.164], [7.641, 4.68, 6.45], [10.108, 4.471, 5.266], [3.28, 2.57, 8.379], [0.949, 7.755, 3.528], [2.169, 1.334, 10.319], [11.258, 2.991, 11.201], [1.797, 5.171, 1.829], [1.168, 0.819, 6.879], [6.32, 4.359, 3.878], [0.616, 6.828, 6.305], [8.549, 6.472, 4.067], [6.251, 9.2, 0.59], [8.57, 1.432, 11.159], [7.281, 4.65, 10.929], [0.433, 2.888, 8.373], [4.597, 5.161, 9.144], [7.852, 10.246, 8.55], [4.616, 0.609, 11.274], [3.771, 3.778, 3.574], [10.768, 0.623, 9.671], [5.586, 7.972, 6.433], [8.608, 8.874, 2.527], [6.186, 10.514, 4.801], [8.915, 11.268, 4.752], [2.096, 5.954, 10.358], [3.488, 8.501, 8.312], [10.303, 5.421, 9.281], [4.497, 6.886, 0.068], [11.028, 0.441, 1.155], [8.872, 10.048, 11.19], [1.822, 11.226, 4.037]], "Sr": [[4.355, 9.146, 10.375], [6.74, 0.326, 10.113], [2.305, 0.232, 1.113], [2.295, 7.483, 1.422], [4.177, 10.044, 3.776], [0.747, 5.245, 3.999], [6.475, 6.37, 8.029]]}}, "run_times": ["melt and quench on the learned potential PET-MAD-S 1.6 (with VASP's single points, to correct its pressure), 6 runs (96 to 102 atoms): 7,490 to 10,881 s each on 4 vCPUs (AMD EPYC).", "r²SCAN+rVV10 relaxation in VASP, 6 runs (96 to 102 atoms): 271 to 1,479 s each on 16 vCPUs (AMD EPYC, Intel Xeon).", "r²SCAN response to a field in VASP, 4 runs (98 to 102 atoms): 1,295 to 2,356 s each on 16 vCPUs (AMD EPYC, Intel Xeon).", "r²SCAN+rVV10 force constants in VASP, 4 runs (98 to 102 atoms): 631 to 1,207 s each on 16 vCPUs (AMD EPYC, Intel Xeon).", "r²SCAN+rVV10 elastic constants in VASP, 6 runs (96 to 102 atoms): 733 to 1,125 s each on 16 vCPUs (AMD EPYC, Intel Xeon).", "HSE06 levels in VASP, 4 runs (98 to 102 atoms): 225 to 269 s each on 16 vCPUs (AMD EPYC, Intel Xeon).", "r²SCAN optical spectrum in VASP, 4 runs (98 to 102 atoms): 482 to 1,055 s each on 16 vCPUs (AMD EPYC, Intel Xeon)."]}